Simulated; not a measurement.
{"formula": "K2PdPtO4", "space_group": "Amm2", "property": "Bader charges", "method": {"name": "r²SCAN, with Bader's analysis of the density", "program": "our DFT code", "known_error": "In our tests on over 100 crystals, our DFT code's and VASP's mean charges of an element differed by 0.01 e in the median, and by about 0.3 e at most, in perchlorates, where our DFT code's match a calculation with all the electrons."}, "notes": ["A Bader charge is not an oxidation state: in a salt it's usually smaller, and in an alloy it also counts how the atoms share the space.", "Our own script averages the atoms' charges, and gives any maximum of the density on a bond between two like atoms of a non-metal or metalloid to those atoms.", "The values leave out spin–orbit coupling.", "The remaining notes are on the crystal's structure and ground state.", "The magnetic orders were compared without spin–orbit coupling, which is strong on Pt, and can change which is lowest.", "r²SCAN can choose the wrong magnetic order, or give one to a crystal that really has none."], "caution": "The crystal's structure or ground state is in some doubt; see the notes after the results.", "values": {"mean_charges_e": {"K": 0.86, "Pd": 0.94, "Pt": 1.16, "O": -0.96}, "mean_basin_volumes_Å3": {"K": 20.2, "Pd": 21.1, "Pt": 22.5, "O": 15.9}}, "structure": {"cell": {"a": 5.959, "b": 4.318, "c": 11.785}, "sites": [["K", "2a", 0, 0, 0], ["K", "2b", 0.5, 0, 0.4069], ["Pd", "2a", 0, 0, 0.7052], ["Pt", "2b", 0.5, 0, 0.6999], ["O", "4c", 0.2484, 0, 0.5935], ["O", "4c", 0.259, 0, 0.8117]], "relaxed_in": "r²SCAN", "starting_structure": "a calculated one from the Open Quantum Materials Database"}, "ground_state": {"method": "r²SCAN", "program": "our DFT code", "energy_above_hull_meV_per_atom": 54, "magnetic_order": "antiferromagnetic"}, "notes_on_the_results": {"notes": ["The basins leave out 3% of the cell, where the density is under 0.001 electrons per bohr³.", "The remaining notes are on the crystal's structure and ground state.", "Without a U, the gap in r²SCAN of a compound with moments on an open d shell can be several times too narrow."]}, "run_times": {"this_property": ["Our DFT code, r²SCAN single point with Bader charges (16 atoms, 150 k-points, spin-polarised): 59 s on 16 vCPUs (Intel Xeon)."]}}